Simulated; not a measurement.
{"formula": "Zn2Si2AsP3", "space_group": "C2", "property": "self-trapping of a carrier as a small polaron", "of": {"carrier": "hole"}, "method": {"name": "r²SCAN supercell at one k-point, searched from several distortions in PBEsol, with the carrier's self-interaction avoided by taking its energy from an orbital of the distorted, neutral cell and its forces from a run with a twentieth of it", "program": "VASP 6.6.1, with our DFT code for the permittivities", "known_error": "In 34 cases in oxides and halides, of which only three were free holes, it agreed with measurement on whether a carrier traps itself."}, "notes": ["Only a few of the crystal's bonds and sites were distorted, so a trap elsewhere isn't ruled out.", "The remaining notes are on the crystal's structure and ground state.", "The gap in r²SCAN is typically 20 to 30% too narrow, by our tests."], "structure": {"cell": {"a": 11.867, "b": 5.424, "c": 5.443, "beta": 116.99}, "sites": [["Zn", "4c", 0.1287, 0, 0.8704], ["Si", "4c", 0.1269, 0.5136, 0.3824], ["As", "2a", 0, 0.2698, 0], ["P", "2b", 0, 0.7427, 0.5], ["P", "4c", 0.2499, 0.7595, 0.268]], "relaxed_in": "r²SCAN", "starting_structure": "a calculated one from the Materials Project"}, "values": {"trapping_energy_eV": 0.0}, "ground_state": {"method": "r²SCAN", "program": "our DFT code", "energy_above_hull_meV_per_atom": 4, "magnetic_order": "none"}, "notes_on_the_results": {"notes": ["The supercell has 48 atoms, and its images lie 10.1 Å apart. In that cell, at one k-point, VASP relaxed four starting distortions with PBEsol, in which none bound the hole, and then the likeliest of them with r²SCAN. In r²SCAN, at that k-point, the undistorted cell's highest filled orbital is 48% on P, 28% on As and 19% on Zn, counting only what lies within spheres about the atoms.", "No self-trapped hole was found. From the likeliest starting structure it spread through the cell in both functionals, even when the forces that it exerts on the atoms were artificially increased. So the trapping energy is given as 0. A large polaron, wider than the cell, isn't ruled out.", "A starting distortion around a single atom was calculated for P, As and Zn, and for no other element. The valence-band top is mixed with Zn's 3d levels, which r²SCAN puts too high. That favours a free hole, so a hole that would trap itself may have been missed."]}, "run_times": {"this_property": ["Our DFT code, r²SCAN single point (8 atoms, 60 k-points): 5 s on 4 vCPUs (Intel Xeon).", "Our DFT code, r²SCAN DFPT Γ-point phonons, permittivity and Born charges with their ground state (8 atoms, 128 k-points, 320-point k-mesh for the field's response in a reduced basis): 3.0 min on 16 vCPUs (Intel Xeon)."]}}